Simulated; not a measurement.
{"formula": "Cs5H3At2", "space_group": "C2/m", "property": "band gap", "method": {"name": "HSE06, without phonons or spin–orbit coupling, but for the values that name the coupling", "program": "dft", "known_error": "We have no test against measurement on compounds of At, and in our tests on ten ionic halides to which it gave 4 to 6 eV, HSE06 was 1.1 to 2.6 eV narrower than the measured band gap."}, "notes": ["The change that spin–orbit coupling makes to the gap is from HSE06 made self-consistent with it.", "Coordinates of k are in the reciprocal axes of the conventional cell.", "The remaining notes are on the crystal's structure and ground state.", "Nearly all the compounds of At from which the hull is built are copies of like elements' compounds, so a missing competing phase is likelier than usual.", "Spin–orbit coupling, left out unless a result names it, is strong in At. In our r²SCAN tests it raised four astatides' formation energies by 0.2 eV per At atom, lowered KAtF₄'s by as much, and narrowed the astatides' gaps by up to 0.9 eV."], "structure": {"cell": {"a": 16.906, "b": 5.069, "c": 12.035, "beta": 124.05}, "sites": [["Cs", "2a", 0, 0, 0], ["Cs", "4i", 0.0691, 0, 0.4051], ["Cs", "4i", 0.3136, 0, 0.1751], ["H", "2d", 0, 0.5, 0.5], ["H", "4i", 0.1172, 0, 0.8792], ["At", "4i", 0.324, 0, 0.73]], "relaxed_in": "r²SCAN+rVV10", "starting_structure": "a guess, made by putting other elements into another crystal's structure, with its cell estimated from like compounds, by learned potentials and a fit to DFT's volumes"}, "values": {"band_gap_eV": 3.66, "gap_type": "indirect", "valence_top_at": "zone-boundary point k = (0.5, 0.5, 0)", "conduction_bottom_at": "zone-boundary point k = (1, 0, −0.5)", "least_direct_gap_eV": 3.78, "least_direct_gap_at": "zone-boundary point k = (0.5, 0.5, 0)", "band_gap_with_spin_orbit_eV": 3.64, "least_direct_gap_with_spin_orbit_eV": 3.75}, "ground_state": {"method": "r²SCAN+rVV10", "program": "dft", "energy_above_hull_meV_per_atom": 37, "band_gap_eV": 3.0, "band_gap_with_spin_orbit_eV": 2.99, "magnetic_order": "none"}, "run_times": {"this_property": ["HSE06 single point with band energies, 2 runs (10 atoms): 16 s (10 k-points, bands at 1 k-point) and 47 s (24 k-points, bands at 4 k-points) on 16 vCPUs (Intel Xeon).", "HSE06+SOC single point with band energies (10 atoms, 10 k-points, bands at 1 k-point): 9.1 min on 16 vCPUs (Intel Xeon).", "Together these used 2.7 vCPU-hours."]}}